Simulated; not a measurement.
{"formula": "C5H11N", "space_group": "P2_1/c", "property": "band gap", "method": {"name": "HSE06, without phonons or spin–orbit coupling, but for the values that name the coupling", "program": "dft", "known_error": "In our tests on crystals of molecules or rare-gas atoms, HSE06's gap was 2 to 4.6 eV narrower than our G₀W₀'s and 3.8 narrower than one measured band gap, though 0.3 above one edge of absorption."}, "notes": ["HSE06's band edges were sought on its k-mesh, at points where the ground state's bands lie at or near their edges, and where its own levels pointed to a narrower gap. So a place that symmetry doesn't fix is usually taken from those bands, and is only rough.", "Coordinates of k are in the reciprocal axes of the conventional cell."], "values": {"band_gap_eV": 5.72, "gap_type": "indirect", "valence_top_at": "zone-boundary point k = (0.5, 0, 0)", "conduction_bottom_at": "Γ", "least_direct_gap_eV": 5.81, "least_direct_gap_at": "near k = (0.17, 0, 0)", "band_gap_with_spin_orbit_eV": 5.72}, "structure": {"cell": {"a": 8.441, "b": 5.137, "c": 11.781, "beta": 97.21}, "sites": [["C", "4e", 0.1297, 0.1654, 0.1215], ["C", "4e", 0.1836, 0.1663, 0.2502], ["C", "4e", 0.2671, 0.5882, 0.7874], ["C", "4e", 0.2707, 0.1038, 0.0566], ["C", "4e", 0.3487, 0.6503, 0.6003], ["H", "4e", 0.0375, 0.0161, 0.1016], ["H", "4e", 0.0747, 0.1482, 0.5938], ["H", "4e", 0.0818, 0.196, 0.2977], ["H", "4e", 0.1789, 0.7481, 0.7751], ["H", "4e", 0.2327, 0.0898, 0.9646], ["H", "4e", 0.2671, 0.1724, 0.7712], ["H", "4e", 0.2613, 0.6905, 0.0801], ["H", "4e", 0.3122, 0.5823, 0.8787], ["H", "4e", 0.3589, 0.2612, 0.07], ["H", "4e", 0.4526, 0.695, 0.5567], ["H", "4e", 0.4597, 0.6984, 0.2491], ["N", "4e", 0.4012, 0.6329, 0.7228]], "relaxed_in": "r²SCAN+rVV10", "starting_structure": "a measured one from the Crystallography Open Database"}, "ground_state": {"method": "r²SCAN+rVV10", "program": "dft", "energy_above_hull_meV_per_atom": 78, "band_gap_eV": 4.64, "magnetic_order": "none"}, "notes_on_the_results": {"notes": ["Spin–orbit coupling doesn't change the gap in r²SCAN on this structure, and so is taken not to change HSE06's.", "The remaining notes are on the crystal's structure and ground state.", "Its volume ends 7% smaller than in the measured structure from which it began. The calculation leaves out thermal and zero-point expansion."]}, "run_times": {"this_property": ["HSE06 single point with band energies (68 atoms, 12 k-points, bands at 7 k-points): 19 s on 16 vCPUs (AMD EPYC).", "r²SCAN single point, 2 runs (68 atoms): 6 s (24 k-points) and 8 s (80 k-points) on 16 vCPUs (AMD EPYC).", "r²SCAN single point with band energies, 2 runs (68 atoms, 24 k-points): 7 s (bands at 11 k-points) and 9 s (bands at 58 k-points) on 16 vCPUs (AMD EPYC).", "r²SCAN+SOC single point with band energies (68 atoms, 24 k-points, with a search for the band edges over many further k-points): 19 s on 16 vCPUs (AMD EPYC).", "Together these used 18 vCPU-minutes.", "Of these, the runs added for a study of the band edges with spin–orbit coupling (methods run: r²SCAN, r²SCAN+SOC) used 13 vCPU-minutes.", "A calculation may also rest on runs that weren't added for it."]}}